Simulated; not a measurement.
{"formula": "CeZr2GeO8", "space_group": "I-42m", "property": "spin–orbit splittings at the band edges", "method": {"name": "r²SCAN with spin–orbit coupling", "program": "dft", "known_error": "In our tests on 11 semiconductors with no atom heavier than tellurium, r²SCAN's split-off energies were typically 5% under the measured ones (in Carrier and Wei, arXiv:cond-mat/0403409), while its gaps are usually too narrow, and its spin splittings have had only one test against measurement (Sakano et al., arXiv:1205.3005)."}, "notes": ["The bands, and so the gap, were made self-consistent with spin–orbit coupling, with no atom moved.", "Coordinates of k are in the reciprocal axes of the conventional cell.", "The remaining notes are on the crystal's structure and ground state.", "The gap in r²SCAN is typically 20 to 30% too narrow, by our tests."], "structure": {"cell": {"a": 5.098, "c": 10.876}, "sites": [["Ce", "2a", 0, 0, 0], ["Zr", "4d", 0, 0.5, 0.25], ["Ge", "2b", 0, 0, 0.5], ["O", "8i", 0.204, 0.204, 0.1664], ["O", "8i", 0.2057, 0.2057, 0.4099]], "relaxed_in": "r²SCAN", "starting_structure": "a calculated one, made by putting other elements into a structure from the Materials Project or the Crystallography Open Database and relaxing it with the learned potential PET-OMat"}, "values": {"r²SCAN_gap_without_the_coupling_eV": 2.09, "r²SCAN_gap_with_the_coupling_eV": 1.92, "valence_top_at": "near k = (0.53, 0, 0.01)", "conduction_bottom_at": "near k = (0.39, 0.39, 0.83)", "valence_spin_splitting_meV": 55, "conduction_spin_splitting_meV": 30}, "ground_state": {"method": "r²SCAN", "program": "dft", "energy_above_hull_meV_per_atom": 38, "magnetic_order": "none"}, "notes_on_the_results": {"notes": ["Without the coupling, neither edge is a threefold level that lies clear of the other bands, so no split-off energy is given.", "Spins at the valence edge: the band's two branches lie 55 meV apart. The edge is a valley away from the k-points at which time reversal makes them meet, so it has no linear coefficient.", "Spins at the conduction edge: the next level's spin isn't opposed to the edge's. The edge and the nearest level with an opposed spin lie 30 meV apart. The edge is a valley away from the k-points at which time reversal makes them meet, so it has no linear coefficient. Of such points the band comes nearest to the edge at the zone-boundary point k = (0.5, 0.5, 0), 8.9 meV higher, near which its branches part by 2αk, with α of 0.06 eV Å along [1 −1 0], under 0.05 along [1 1 0], and next to nothing at right angles to both."]}, "run_times": {"this_property": ["r²SCAN+SOC single point with band energies (12 atoms, 75 k-points, with a search for the band edges over many further k-points): 43 s on 16 vCPUs (Intel Xeon)."]}}